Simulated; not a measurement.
{"formula": "Sr5Ca2Sn3N2", "space_group": "Cmmm", "property": "relaxed structure and formation energy", "method": {"name": "r²SCAN", "program": "dft", "known_error": "On alloys and other crystals with few anions or none in our tests, it missed measured formation enthalpies by 0.05 eV per atom and volumes by 1.5% on average. Its competing phases and elements may have used one too. Put on one zero, their energies agreed within 0.13 meV per atom in nine of ten, but about one magnetic run in fifty ended in another state."}, "notes": ["A learned potential took the relaxation's first steps, and DFT finished it. No distortion of lower symmetry was looked for, except any that an order of spins or orbitals brings, so the crystal may be unstable against one.", "The values with spin–orbit coupling rest on a further run, with no atom moved. All the others leave it out.", "The hull is built from a list of measured and predicted phases of these elements, in the same method. Most of those were relaxed by a learned potential and then loosely by DFT, which in a few left the potential's cell as it was.", "The states at the Fermi level are averaged over about 0.1 eV.", "A label such as Sr1 counts that element's sites, in the structure's order.", "Our list of phases has no other structure of this formula, so none was compared."], "caution": "Some of these results are doubtful; see the notes after them.", "values": {"formation_energy_eV_per_atom": -0.847, "energy_above_hull_meV_per_atom": 5, "cohesive_energy_eV_per_atom": 3.56, "band_gap_eV": 0.0, "states_at_fermi_level_per_eV_per_atom": 0.1, "unenhanced_sommerfeld_coefficient_mJ_per_K2_per_mol_of_atoms": 0.23, "density_g_per_cm3": 4.53, "volume_Å3_per_atom": 27.59, "magnetic_order": "none", "formation_energy_with_spin_orbit_eV_per_atom": -0.848, "band_gap_with_spin_orbit_eV": 0.0, "states_at_fermi_level_with_spin_orbit_per_eV_per_atom": 0.1, "dimensions_of_bonding": 3, "is_polar": false, "nearest_neighbours_Å": {"Sr–N": 2.42, "Ca–N": 2.45, "Sn–Sn": 3.14, "Sr–Sn": 3.48}, "neighbours": {"Sr1": "2 N at 2.66 Å (180° apart), 4 Ca at 3.47 Å and 4 Sn at 3.60 Å", "Sr2": "1 N at 2.42 Å, 6 Sn (2 at 3.52 and 4 at 3.61 Å), 2 Ca at 3.57 Å and 4 Sr (2 at 3.61 and 2 at 3.71 Å)", "Sr3": "2 N at 2.65 Å (172° apart), 4 Sn (2 at 3.48 and 2 at 3.82 Å), 4 Ca at 3.60 Å and 4 Sr (2 at 3.62 and 2 at 3.71 Å)", "Ca": "2 N at 2.45 Å (171° apart), 8 Sr (2 at 3.47, 2 at 3.57 and 4 at 3.60 Å) and 4 Sn (2 at 3.62 and 2 at 3.96 Å)", "Sn1": "8 Sr (4 at 3.48 and 4 at 3.60 Å) and 4 Ca at 3.62 Å [cuboctahedron]", "Sn2": "2 Sn at 3.14 Å (102° apart), 8 Sr (2 at 3.52, 4 at 3.61 and 2 at 3.82 Å) and 2 Ca at 3.96 Å", "N": "4 Sr (1 at 2.42, 2 at 2.65 and 1 at 2.66 Å) and 2 Ca at 2.45 Å [NSr₄Ca₂ octahedron, uneven bonds, angles 86 to 94°]"}, "lowest_mixture_of_other_formulas": [{"formula": "Sr7Sn3N2", "space_group": "Pmna", "share_of_atoms": 0.714, "formation_energy_eV_per_atom": -0.811, "structure_is_from": "OQMD"}, {"formula": "Ca7Sn3N2", "space_group": "Cmmm", "share_of_atoms": 0.286, "formation_energy_eV_per_atom": -0.953, "structure_is_from": "Alexandria"}], "energy_above_that_mixture_meV_per_atom": 5}, "structure": {"cell": {"a": 4.876, "b": 25.664, "c": 5.291}, "sites": [["Sr", "2a", 0, 0, 0], ["Sr", "4i", 0, 0.198, 0], ["Sr", "4j", 0, 0.0965, 0.5], ["Ca", "4i", 0, 0.4036, 0], ["Sn", "2c", 0.5, 0, 0.5], ["Sn", "4j", 0, 0.2887, 0.5], ["N", "4i", 0, 0.1038, 0]], "relaxed_in": "r²SCAN", "before_relaxation": {"source": "a calculated one from the Open Quantum Materials Database", "space_group": "Cmmm", "cell": {"a": 4.905, "b": 25.591, "c": 5.294}, "sites": [["Sr", "2a", 0, 0, 0], ["Sr", "4i", 0, 0.1989, 0], ["Sr", "4j", 0, 0.0969, 0.5], ["Ca", "4i", 0, 0.4025, 0], ["Sn", "2c", 0.5, 0, 0.5], ["Sn", "4j", 0, 0.2896, 0.5], ["N", "4i", 0, 0.104, 0]]}}, "notes_on_the_results": {"notes": ["The formation energy is relative to fcc Sr (ferromagnetic in r²SCAN, unlike the real metal; the moments lower it by about 8 meV per atom), fcc Ca, grey Sn and N₂ molecules.", "The relaxed crystal is itself among the listed phases, one from OQMD.", "No moments survive from a start with parallel spins.", "It has no gap, as the valence and conduction bands overlap, by at least 0.37 eV.", "With spin–orbit coupling it has no gap, as the valence and conduction bands overlap by at least 0.32 eV. Without it there is none, as they overlap by at least 0.37 eV. The two overlaps come from different k-points, so a change in them needn't all be the coupling's.", "Its bands, in r²SCAN, touch or overlap only slightly, and that functional can close a real gap."]}, "run_times": {"relaxation_and_ground_state": ["The learned potential PET-MAD, first guess at the structure, which DFT may not use (12 atoms): 13 s on 4 vCPUs (AMD EPYC).", "r²SCAN single point, 3 runs (12 atoms): from 14 s (100 k-points, light settings) to 26 s (100 k-points, spin-polarised, light settings) on 4 vCPUs (AMD EPYC), summing to 60 s.", "r²SCAN single point (12 atoms, 320 k-points): 12 s on 16 vCPUs (AMD EPYC).", "r²SCAN relaxation (12 atoms, 189 k-points, 7 steps): 18 s on 16 vCPUs (AMD EPYC).", "r²SCAN single point with band energies, 3 runs (12 atoms, 160 k-points): from 15 s (bands at 42 k-points) to 27 s (bands at 404 k-points) on 16 vCPUs (AMD EPYC), summing to 60 s.", "r²SCAN single point with band energies (12 atoms, 160 k-points, bands at 20 k-points): 33 s on 4 vCPUs (AMD EPYC).", "r²SCAN single point with density of states (12 atoms, 72 k-points, 576-point k-mesh for the density of states): 14 s on 16 vCPUs (AMD EPYC).", "r²SCAN+SOC single point with density of states (12 atoms, 72 k-points, 576-point k-mesh for the density of states): 36 s on 16 vCPUs (AMD EPYC).", "r²SCAN+SOC single point with band energies (12 atoms, 72 k-points, bands at 14 k-points): 19 s on 16 vCPUs (AMD EPYC).", "Together these used 49 vCPU-minutes."]}}